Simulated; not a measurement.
{"formula": "La2Ni2Ga3Sn", "space_group": "Cmmm", "property": "Mössbauer parameters", "of": {"nucleus": "119Sn"}, "method": {"name": "r²SCAN", "program": "dft", "known_error": "In our tests its isomer shifts missed 27 measured ones by 0.12 mm/s on average, and its splittings were typically a quarter off, and too large for tin(II)."}, "notes": ["The parameters are for atoms at rest. Velocities are for the γ ray of 23.87 keV. The splitting has the sign of eQVzz, for the excited level's tabulated quadrupole moment Q of −132 mb (Stone, IAEA, INDC(NDS)-0833, 2021).", "The isomer shift is against CaSnO₃ or SnO₂, from the density at the nucleus by a straight line that is fitted to the measured shifts of 27 sites. How well it ranks similar crystals hasn't been tested.", "Spin–orbit coupling is left out, which can move the gradients at and beside Sn. In our tests it moved some heavy elements' by next to nothing, and Bi's in Bi₂Se₃ by over half."], "values": {"sites": {"Sn": {"isomer_shift_mm_per_s": 1.69, "quadrupole_splitting_mm_per_s": -1.47, "Vzz_1e21_V_per_m2": 17.1, "asymmetry": 0.47, "Vzz_axis": "along c"}}}, "structure": {"cell": {"a": 4.356, "b": 17.786, "c": 4.27}, "sites": [["La", "4i", 0, 0.3557, 0], ["Ni", "4j", 0, 0.0746, 0.5], ["Ga", "2a", 0, 0, 0], ["Ga", "4j", 0, 0.2099, 0.5], ["Sn", "2c", 0.5, 0, 0.5]], "relaxed_in": "r²SCAN", "starting_structure": "a calculated one, made by putting other elements into a structure from the Materials Project or the Crystallography Open Database and relaxing it with the learned potential PET-OMat"}, "ground_state": {"method": "r²SCAN", "program": "dft", "energy_above_hull_meV_per_atom": 37, "magnetic_order": "none"}, "notes_on_the_results": {"notes": ["By Löwdin's projections, Sn's valence shell holds 1.30 s and 2.88 p electrons, of which the p orbital along the axis of Vzz holds 0.84 electrons, and the two across it 1.02 each on average. These counts move charge from anions to cations, so they compare only between sites with like neighbours, and to about 0.03 electron. In our tests an imbalance of under 0.2 electron followed the gradient poorly. In a few test crystals an s electron was worth about +3.6 mm/s of shift, and a p electron −0.4."]}, "run_times": {"this_property": ["r²SCAN single point with electric field gradients, 2 runs (8 atoms): 20 s (1,152 k-points) and 30 s (2,560 k-points) on 16 vCPUs (AMD EPYC).", "r²SCAN single point (8 atoms, 512 k-points): 37 s on 4 vCPUs (AMD EPYC).", "Together these used 16 vCPU-minutes."]}}